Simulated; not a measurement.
{"title": "the first reaction of H₂O₂ near the Si–Si back bond of (*Si)₂Si(OH)₂, on Si(111), with one H on each top Si atom (after 1 H₂O)", "sort": "an etchant's first reaction at a bond", "process": "chemical etching, by neutral molecules or atoms in a vacuum, with no ions, light or solvent", "equation": "the surface + H₂O₂(g) → H₂O (near the surface, with no covalent bond to it) + O (on its neighbour Si43 and the site's own Si46), with the surface's Si43–Si46 (the named bond) parted", "notation": "A star marks an atom that is bound to the rest of the solid, a dot a dangling bond, and (g) one molecule or atom in the gas.", "surface": "Si(111), with one H on each top Si atom. On the reacting Si atom, OH took the place of H. The surface had already been through (*Si)₃Si(OH) + H₂O(g) → (*Si)₂Si(OH)₂ + *SiH. Each earlier step gave the lowest such product that a search found, whatever its barrier.", "molecules": ["H₂O₂, hydrogen peroxide"], "method": {"slab": "The slab was cut from the bulk crystal, with 3 bilayers and an H-capped back. The lowest bilayer and its H are held. For this record DFT relaxed all but the 27 held atoms of the slab's 76 (Si₅₄H₂₀O₂), in a periodic cell of 11.53 by 11.53 Å at 120° (1.15 nm²) that is 27.5 Å high.", "dft": "Plane-wave PAW DFT, with a cutoff of 540 eV (around which the plane waves fade out), a 2×2 mesh of k-points shifted from Γ by 0.5 and 0.5 of a step, Gaussian smearing of 0.01 eV and a dipole correction. Each gas is one molecule in a box, at the same cutoff. Structures were converged on r²SCAN+rVV10's own forces, to 0.03 eV/Å unless a doubt says otherwise, by our optimiser, in which a learned potential only chooses the next point. Each energy is then a single point with a search for lower electronic states, magnetic ones included. The values in HSE06-D3(BJ), rev-vdW-DF2 and RPBE are such single points on r²SCAN+rVV10's structures, and not those methods' own minima or saddles. RPBE has no dispersion term, so can put a state that dispersion binds, as it does a large adsorbed molecule, far too high.", "search": "Paths were searched with the potential PET-MAD (PET-MAD-S 1.6, learned from r²SCAN without spin), with D3(BJ) added. From 5 choices of reacting atoms it relaxed 174 poses with the bonds half made, tried to climb from 19 of them to saddles, and drove the bonds from 10 other starts, and found 17 paths, repeats included. The choices were of these sorts: end on; side on. 6 of the lowest paths were then tried in DFT. The record gives one that runs downhill from the gas if there is one, and otherwise the lowest, preferring those without side reactions. Each saddle has a negative curvature in DFT, and was followed down on both sides. A lower path, or another reaction altogether, may exist. Any barrier between the gas and the path's start wasn't searched for in DFT. Beside those counts, a second search from 40 new starts, with another learned potential, offered DFT no further path. Paths that begin after some other reaction were refused.", "clusters": "A value “on a cluster” is the slab's in HSE06-D3(BJ), plus the named method's less HSE06-D3(BJ)'s on H16O4Si6, which is cut from each structure around the reacting atoms, with H on its 10 cut bonds. A gas is its own cluster. Those runs are the DFT code's, all-electron and scalar-relativistic, with the functionals in x2c-TZVPPall with added diffuse functions, and with no counterpoise correction. CCSD(T) is on restricted Hartree–Fock orbitals, with a frozen core and frozen natural orbitals, in x2c-TZVPPall, and MP2 adds the step to x2c-QZVPPall with diffuse functions, without extrapolating. Whatever the cluster leaves out, such as most of a molecule's binding by dispersion, stays the hybrid's. As a test of the cut, the change from r²SCAN+rVV10 to HSE06-D3(BJ) in the barrier differs by 0.00 eV between cluster and slab, or 0% of that value.", "zero_point_terms": "They are harmonic, from the vibrations of 11 atoms at and around the reacting bonds, with all the others held.", "warnings": "The optimiser's points go through the program's interface for dynamics, which can warn of a trajectory's energy whenever the search jumps to an unrelated structure. A real change of electronic state at a given structure shows against its single point, and is then listed as a doubt."}, "known_errors": ["Where 17 saddles from the same search were set against experiments, mostly for small molecules on silicon and metals, r²SCAN+rVV10's energy from the gas was off by 0.38 eV on average (70% of their mean size), and too low in 16. Against seven measured activation energies of eliminations from silanes, halodisilanes and germanes in the gas, r²SCAN+rVV10 with zero-point terms was off by 0.18 eV on average (8%), and missed our mark on the changes between like reactions (0.28 eV off, or about 100% of their mean size). On those molecules ωB97M-V (7%) and CCSD(T) (5%) met our marks. The highest step of one atom's removal didn't predict the measured activation energies of eight whole etches of Si and SiO₂, and missed our mark. Three of those, all by halogens or their atoms, had a stage for which no path to a stable product was found, and the other five were off by 0.8 eV on average (about 80%).", "In a random 44 steps with a whole barrier, a harder search from another seed moved that by a mean 0.04 eV (3%), and lowered no highest saddle by over 0.05 eV, but in two it found only a barrier 0.3 or 0.5 eV (5 or 48%) higher. Of eight with a partial or stray path, it lowered one by 1.05 eV (75% of those barriers' mean). Of 11 with no barrier, it gave a saddle in one. ", "Energies are electronic ones, extrapolated to no smearing, with no zero-point, thermal or entropy terms and no spin–orbit coupling. They hold for this slab and coverage, and the slab's size wasn't varied for this case.", "A surface that earlier steps prepared may not be in its lowest form. ", "Only this bond was searched, so the etchant may react more easily at another. "], "doubts": ["Some of these results are doubtful; see the notes after them."], "reacting_bonds": {"mechanism_searched": "A search for the cleavage of just this bond found no path from the whole etchant and surface. So this one asked only for one O–O bond's parting beside it, and the equation tells what followed.", "how_the_search_began": "end on", "bonds_to_break": ["O77–O78"], "pairs_that_the_search_drew_together": ["Si46–O77"]}, "outcome": "One saddle was found on the path.", "values": [{"quantity": "barrier", "definition": "The energy of the saddle less that of the adsorbed complex. The path itself starts 0.03 eV above the latter, and no barrier between those two was calculated.", "eV": {"r²SCAN+rVV10": 0.64, "CCSD(T) on a cluster": 0.98, "HSE06-D3(BJ)": 0.98, "rev-vdW-DF2": 0.59, "RPBE": 0.9, "ωB97M-V on a cluster": 1.06}, "agreement": "The slab's 3 methods with dispersion span 0.39 eV, or 61% of r²SCAN+rVV10's value.", "zero_point_term_to_add_eV": {"r²SCAN+rVV10": -0.05}}, {"quantity": "saddle's energy from the gas", "definition": "The energy of the saddle less that of the reactants apart. It's negative where the saddle lies below the gas's level.", "eV": {"r²SCAN+rVV10": 0.12, "CCSD(T) on a cluster": 0.49, "HSE06-D3(BJ)": 0.48, "rev-vdW-DF2": 0.08, "RPBE": 0.71, "ωB97M-V on a cluster": 0.58}, "agreement": "The slab's 3 methods with dispersion agree on the sign, and span 0.40 eV, or 333% of r²SCAN+rVV10's value. RPBE, without dispersion, has the same sign as r²SCAN+rVV10.", "zero_point_term_to_add_eV": {"r²SCAN+rVV10": 0.03}}, {"quantity": "reverse barrier", "definition": "The energy of the saddle less that of the path's end.", "eV": {"r²SCAN+rVV10": 5.67, "CCSD(T) on a cluster": 6.16, "HSE06-D3(BJ)": 5.85, "rev-vdW-DF2": 5.28, "RPBE": 5.27, "ωB97M-V on a cluster": 6.25}, "agreement": "The slab's 3 methods with dispersion span 0.57 eV, or 10% of r²SCAN+rVV10's value.", "zero_point_term_to_add_eV": {"r²SCAN+rVV10": -0.04}}, {"quantity": "adsorption energy", "definition": "The energy of the adsorbed complex less that of the reactants apart. It's negative where the gas binds, before it reacts. Only places near the reacting sites were searched.", "eV": {"r²SCAN+rVV10": -0.52, "CCSD(T) on a cluster": -0.49, "HSE06-D3(BJ)": -0.5, "rev-vdW-DF2": -0.5, "RPBE": -0.19, "ωB97M-V on a cluster": -0.48}, "agreement": "The slab's 3 methods with dispersion agree on the sign, and span 0.02 eV, or 4% of r²SCAN+rVV10's value. RPBE, without dispersion, has the same sign as r²SCAN+rVV10.", "zero_point_term_to_add_eV": {"r²SCAN+rVV10": 0.07}}, {"quantity": "reaction energy", "definition": "The energy of the path's end less that of the reactants apart. It's negative where the step releases energy. The product is the minimum in which this path ends, and may not be the lowest.", "eV": {"r²SCAN+rVV10": -5.56, "CCSD(T) on a cluster": -5.67, "HSE06-D3(BJ)": -5.37, "rev-vdW-DF2": -5.2, "RPBE": -4.56, "ωB97M-V on a cluster": -5.67}, "agreement": "The slab's 3 methods with dispersion agree on the sign, and span 0.36 eV, or 6% of r²SCAN+rVV10's value. RPBE, without dispersion, has the same sign as r²SCAN+rVV10.", "zero_point_term_to_add_eV": {"r²SCAN+rVV10": 0.07}}], "rate_constants": {"about": "log₁₀ of rates in s⁻¹ over one saddle at one site, by harmonic transition-state theory. Each takes its method's energies, and r²SCAN+rVV10's quantum vibrations of the atoms that the zero-point terms cover, with those under 50 cm⁻¹ raised to that. The spread is that of the methods with dispersion. It isn't the whole error, since tunnelling, other paths, anharmonic motion and the other atoms' entropy are left out. None is given where a barrier is too low for the theory, or from a molecule that the method binds by under 3kT. They haven't been checked against measurements, and aren't rates of growth or etching.", "tables": [{"of": "From the gas over the saddle. It's for a free site and an ideal gas at 1 Torr, and holds while adsorbed molecules mostly desorb again. None is given where they would mostly fill the site.", "rates": [{"celsius": 25, "log10_per_second": {"r²SCAN+rVV10": -1.4, "CCSD(T) on a cluster": -7.8, "HSE06-D3(BJ)": -7.5, "rev-vdW-DF2": -0.9, "RPBE": -11.4, "ωB97M-V on a cluster": -9.2}, "spread_in_decades": 8.3}, {"celsius": 250, "log10_per_second": {"r²SCAN+rVV10": -0.4, "CCSD(T) on a cluster": -4.0, "HSE06-D3(BJ)": -3.9, "rev-vdW-DF2": -0.1, "RPBE": -6.1, "ωB97M-V on a cluster": -4.8}, "spread_in_decades": 4.7}, {"celsius": 600, "log10_per_second": {"r²SCAN+rVV10": 0.3, "CCSD(T) on a cluster": -1.8, "HSE06-D3(BJ)": -1.7, "rev-vdW-DF2": 0.5, "RPBE": -3.1, "ωB97M-V on a cluster": -2.3}, "spread_in_decades": 2.8}]}, {"of": "From the adsorbed complex over the saddle. The molecule can desorb instead, so this doesn't rank gases by how readily they react.", "rates": [{"celsius": 25, "log10_per_second": {"r²SCAN+rVV10": 1.6, "CCSD(T) on a cluster": -4.2, "HSE06-D3(BJ)": -4.2, "rev-vdW-DF2": 2.4, "RPBE": -2.9, "ωB97M-V on a cluster": -5.5}, "spread_in_decades": 7.9}, {"celsius": 250, "log10_per_second": {"r²SCAN+rVV10": 5.9, "CCSD(T) on a cluster": 2.6, "HSE06-D3(BJ)": 2.6, "rev-vdW-DF2": 6.4, "RPBE": null, "ωB97M-V on a cluster": 1.9}, "spread_in_decades": 4.5}, {"celsius": 600, "log10_per_second": {"r²SCAN+rVV10": 8.2, "CCSD(T) on a cluster": 6.3, "HSE06-D3(BJ)": 6.2, "rev-vdW-DF2": 8.5, "RPBE": null, "ωB97M-V on a cluster": 5.8}, "spread_in_decades": 2.7}]}, {"of": "Backwards from the path's end over the saddle.", "rates": [{"celsius": 25, "log10_per_second": {"r²SCAN+rVV10": -83.2, "CCSD(T) on a cluster": -91.5, "HSE06-D3(BJ)": -86.1, "rev-vdW-DF2": -76.6, "RPBE": -76.3, "ωB97M-V on a cluster": -92.9}, "spread_in_decades": 16.3}, {"celsius": 250, "log10_per_second": {"r²SCAN+rVV10": -42.3, "CCSD(T) on a cluster": -47.0, "HSE06-D3(BJ)": -43.9, "rev-vdW-DF2": -38.5, "RPBE": -38.4, "ωB97M-V on a cluster": -47.8}, "spread_in_decades": 9.3}, {"celsius": 600, "log10_per_second": {"r²SCAN+rVV10": -20.5, "CCSD(T) on a cluster": -23.3, "HSE06-D3(BJ)": -21.5, "rev-vdW-DF2": -18.2, "RPBE": -18.2, "ωB97M-V on a cluster": -23.8}, "spread_in_decades": 5.6}]}]}, "states": {"about": "All of these are r²SCAN+rVV10's, unless a key names another method. An atom's number is its place in the cell, and a bonded neighbour is any atom within about 1.3 times the sum of the covalent radii, which at a saddle can be a mere contact. Energies count from the surface before the step, with any arriving gas far away. An imaginary wavenumber is from DFT's curvature along a direction that the optimiser's model gave, so its size is a lower limit. Stiff vibrations are the harmonic ones above 1300 cm⁻¹, of the atoms around the reacting bonds alone. Bader's charges are left out where their basins were doubtful, and on a slab with covalent bonds between like atoms, where their signs can mislead. Löwdin's are on another scale, and are too positive by the electrons that their orbitals miss, as their mean shows. A slab's gap and edges are those of the whole thin slab at its k-points, surface states and underside included, so they aren't the material's own. Those points omit Γ, so they can overstate even the slab's gap, and serve only to compare states. Where a molecule has no bound empty level, its LUMO is a state of its box. The dipole is the whole cell's, and is positive where its positive end is on top.", "in_order": [{"state": "the surface before the step", "is": "a minimum", "stiff_vibrations_per_cm": [3819, 3838], "bonded_neighbours_Å": {"Si46": "O74 1.66, O72 1.66, Si43 2.38, Si45 2.38"}, "loewdin_charges_e": {"Si46": 1.09, "mean of all atoms": 0.04}, "gap_eV": {"r²SCAN+rVV10": 1.48, "HSE06-D3(BJ)": 1.9}, "band_edges_from_the_vacuum_eV": {"r²SCAN+rVV10": {"highest_filled": -4.96, "lowest_empty": -3.48}, "HSE06-D3(BJ)": {"highest_filled": -5.21, "lowest_empty": -3.31}}, "dipole_e_Å": 0.07}, {"state": "the arriving gas", "is": "a molecule of H₂O₂", "lengths_Å": {"O77–O78": 1.45}, "stiff_vibrations_per_cm": [1335, 1441, 3755, 3759], "bonded_neighbours_Å": {"O77": "H79 0.97, O78 1.45", "O78": "H80 0.97, O77 1.45"}, "loewdin_charges_e": {"O77": -0.36, "O78": -0.36, "mean of all atoms": 0.04}, "homo_lumo_gap_eV": {"r²SCAN+rVV10": 5.96, "HSE06-D3(BJ)": 7.36}}, {"state": "the adsorbed complex", "is": "a minimum off the path, the lowest that was found with the gas whole, which may lie at another site", "energy_eV": -0.52, "lengths_Å": {"O77–O78": 1.45, "O77–H76": 1.76, "H80–O72": 1.82}, "stiff_vibrations_per_cm": [1354, 1541, 3402, 3477, 3715, 3805], "bonded_neighbours_Å": {"O72": "H73 0.96, Si46 1.68", "H76": "O74 0.98", "O77": "H79 0.97, O78 1.45", "O78": "H80 0.98, O77 1.45", "H80": "O78 0.98"}, "loewdin_charges_e": {"O72": -0.73, "H76": 0.4, "O77": -0.33, "O78": -0.35, "H80": 0.41, "mean of all atoms": 0.04}, "gap_eV": {"r²SCAN+rVV10": 1.48, "HSE06-D3(BJ)": 1.91}, "dipole_e_Å": -0.29}, {"state": "the path's start", "is": "a minimum", "energy_eV": -0.49, "lengths_Å": {"O77–O78": 1.45, "Si46–O77": 3.71}}, {"state": "the saddle", "is": "a saddle", "energy_eV": 0.12, "lengths_Å": {"O77–O78": 1.61, "Si46–O77": 1.9}, "imaginary_wavenumber_per_cm": 358, "stiff_vibrations_per_cm": [3523, 3633, 3733, 3745], "bonded_neighbours_Å": {"Si46": "O74 1.67, O72 1.67, O77 1.90, Si45 2.42, Si43 2.56", "O77": "H79 0.98, O78 1.61, Si46 1.90", "O78": "H80 0.98, O77 1.61"}, "loewdin_charges_e": {"Si46": 1.17, "O77": -0.35, "O78": -0.41, "mean of all atoms": 0.04}, "gap_eV": {"r²SCAN+rVV10": 1.05, "HSE06-D3(BJ)": 1.65}, "dipole_e_Å": 0.11}, {"state": "the path's end", "is": "a minimum", "energy_eV": -5.56, "lengths_Å": {"O77–O78": 3.36, "Si46–O77": 1.63}, "stiff_vibrations_per_cm": [1645, 3538, 3706, 3825, 3851], "bonded_neighbours_Å": {"Si46": "O77 1.63, O74 1.63, O72 1.66, Si45 2.34", "O77": "Si46 1.63, Si43 1.65", "O78": "H79 0.96, H80 0.97"}, "loewdin_charges_e": {"Si46": 1.45, "O77": -0.8, "O78": -0.7, "mean of all atoms": 0.04}, "gap_eV": {"r²SCAN+rVV10": 1.49, "HSE06-D3(BJ)": 1.92}, "dipole_e_Å": 0.0, "other_bonds_since_the_reactants": "Si43–O77 and O78–H79 formed, and Si43–Si46 and O77–H79 parted"}]}, "structures": {"about": "Positions in Å of the reacting groups and the atoms that hold them, with the vacuum along +z. The minima and saddles are r²SCAN+rVV10's. The slab is periodic in its plane, so two bonded atoms may be printed a cell apart.", "the path's start": "Si43 1.87 5.51 13.89; Si45 3.77 2.18 13.88; Si46 3.34 4.13 15.17; O72 2.44 3.62 16.50; O74 4.60 4.79 15.99; O77 2.94 6.31 18.14; O78 3.49 5.02 18.54; H79 2.54 6.60 18.98; H80 2.90 4.43 18.03", "the saddle": "Si43 1.93 5.48 13.90; Si45 3.73 2.21 13.86; Si46 3.43 4.05 15.40; O72 2.35 3.52 16.56; O74 4.96 3.87 16.03; O77 3.38 5.74 16.28; O78 3.74 5.73 17.85; H79 2.54 6.24 16.31; H80 3.19 4.95 18.07", "the path's end": "Si43 1.78 5.66 13.91; Si45 3.73 2.11 13.88; Si46 3.56 3.80 15.49; O72 2.41 3.43 16.63; O74 5.00 3.99 16.24; O77 3.02 5.22 14.92; O78 3.73 5.55 18.19; H79 3.50 6.40 17.81; H80 2.97 4.98 17.99"}, "notes_on_the_results": {"doubts": ["By the path's end, Si43–Si46 and O77–H79 parted too. The search didn't ask for that, and the energies include it."]}, "run_times": ["relaxations with the learned potential PET-MAD and D3(BJ), 2 runs (73 to 76 atoms): 78 to 123 s each on 8 vCPUs (AMD EPYC, Intel Xeon).", "r²SCAN+rVV10 relaxation, with the learned potential PET-MAD choosing the steps, 14 runs (73 to 80 atoms): 27 to 65 s each on 16 vCPUs (AMD EPYC, Intel Xeon).", "r²SCAN+rVV10 single point, with a search for lower electronic states, 17 runs (73 to 80 atoms): 36 to 560 s each on 16 vCPUs (AMD EPYC, Intel Xeon).", "search for the lowest product with the learned potential PET-MAD and D3(BJ), 2 runs (76 to 80 atoms): 187 to 322 s each on 16 vCPUs (AMD EPYC, Intel Xeon).", "r²SCAN+rVV10 relaxation of a molecule in the DFT code, with the learned potential PET-MAD choosing the steps, 2 runs (3 to 4 atoms): 9 to 34 s each on 8 vCPUs (AMD EPYC, Intel Xeon).", "r²SCAN+rVV10 single point of a molecule in the DFT code, with a search for lower electronic states, 2 runs (3 to 4 atoms): 13 to 22 s each on 8 vCPUs (AMD EPYC).", "search for the step's paths with the learned potential PET-MAD and D3(BJ), 2 runs (80 atoms): 2,041 to 3,582 s each on 16 vCPUs (AMD EPYC).", "starts for a second search with the learned potential PET-MAD and D3(BJ), 2 runs (80 atoms): 177 to 279 s each on 8 vCPUs (AMD EPYC).", "searches for saddles and their ends with a learned potential, and not DFT, 2 runs (80 atoms): 62 to 338 s each on one shared H100.", "rev-vdW-DF2 single point of a molecule in the DFT code, with a search for lower electronic states (4 atoms): 14 s on 8 vCPUs (AMD EPYC).", "RPBE single point of a molecule in the DFT code, with a search for lower electronic states (4 atoms): 11 s on 8 vCPUs (AMD EPYC).", "HSE06-D3(BJ) single point of a molecule in the DFT code, with a search for lower electronic states (4 atoms): 21 s on 8 vCPUs (AMD EPYC).", "ωB97M-V single point of a molecule in the DFT code, with a search for lower electronic states (4 atoms): 61 s on 8 vCPUs (AMD EPYC).", "rev-vdW-DF2 single point, with a search for lower electronic states, 3 runs (76 to 80 atoms): 36 to 54 s each on 16 vCPUs (AMD EPYC, Intel Xeon).", "RPBE single point, with a search for lower electronic states, 3 runs (76 to 80 atoms): 29 to 45 s each on 16 vCPUs (AMD EPYC, Intel Xeon).", "HSE06-D3(BJ) single point, with a search for lower electronic states, 2 runs (76 to 80 atoms): 13 to 14 s each on one H200.", "ωB97M-V single point, with a search for lower electronic states, 2 runs (76 to 80 atoms): 31 to 35 s each on one H200.", "r²SCAN+rVV10 force constants by finite differences in the DFT code, 6 runs (76 to 80 atoms): 320 to 1,123 s each on 16 vCPUs (AMD EPYC, Intel Xeon).", "r²SCAN+rVV10 force constants by finite differences in the DFT code (4 atoms): 80 s on 8 vCPUs (AMD EPYC).", "r²SCAN+rVV10 search for saddles and their ends in the DFT code, with the learned potential PET-MAD choosing the steps (80 atoms): 1,313 s on 16 vCPUs (AMD EPYC).", "HSE06-D3(BJ) single point, with a search for lower electronic states (76 atoms): 305 s on 16 vCPUs (AMD EPYC).", "rev-vdW-DF2 single points on 3 structures in the DFT code, with a search for lower electronic states (80 atoms): 117 s on 16 vCPUs (AMD EPYC).", "RPBE single points on 3 structures in the DFT code, with a search for lower electronic states (80 atoms): 108 s on 16 vCPUs (AMD EPYC).", "HSE06-D3(BJ) single points on 3 structures in the DFT code, with a search for lower electronic states (80 atoms): 743 s on 16 vCPUs (AMD EPYC).", "single points of a molecule or a capped cluster in HSE06-D3(BJ), ωB97M-V, r²SCAN+rVV10, in a triple-zeta basis, in the DFT code, 5 runs (4 to 26 atoms): 7 to 56 s each on 8 vCPUs (AMD EPYC, Intel Xeon).", "CCSD(T) of a molecule or a capped cluster in a triple-zeta basis, with MP2 in a quadruple-zeta one, in the DFT code (22 atoms): 170 s on 16 vCPUs (Intel Xeon 6975P-C).", "CCSD(T) of a molecule or a capped cluster in a triple-zeta basis, with MP2 in a quadruple-zeta one, in the DFT code (4 atoms): 7 s on 8 vCPUs (AMD EPYC).", "CCSD(T) of a molecule or a capped cluster in a triple-zeta basis, with MP2 in a quadruple-zeta one, in the DFT code, 3 runs (26 atoms): 307 to 707 s each on 32 vCPUs (Intel Xeon).", "search for open lines to the bond with the learned potential PET-MAD and D3(BJ) (80 atoms): 1,295 s on 16 vCPUs (AMD EPYC).", "search for an intact product with the learned potential PET-MAD and D3(BJ) (80 atoms): 474 s on 16 vCPUs (AMD EPYC)."]}